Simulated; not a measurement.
{"formula": "NaCoRuCl6", "space_group": "C2", "property": "orbital make-up of the electronic states", "method": {"name": "r²SCAN+U (U = 2.3 eV on Co), with Löwdin's projections of the states", "program": "our DFT code", "known_error": "In our tests on eleven compounds of Cr to Ni, VASP's U, which acts on other orbitals than our DFT code's, gave the d states 1 to 9 points more of the valence edge, in one made the lowest empty state another band's, and moved the d states' centre up by up to 0.4 eV and the anion's p down by up to 0.6 in the five where those were compared, while another choice of orbitals often changes a share by 10 to 60% of itself."}, "notes": ["Our DFT code projects the states on free atoms' orbitals, made orthogonal by Löwdin's method, and our own script averages over energy, so counts and shares are approximate.", "A shell's centre is the mean energy of the middle 80% of its filled states, over all its element's atoms, and its marks are the means around their 10% and 90% points. Its count includes its share of the bonds, so a formally empty shell has one too.", "Energies are from the valence-band top, and states are counted down to −12 eV, or −17 for Cl 3p. A shell may have gaps between its marks, so its centre is a mean and needn't be a level. Weight in a distant band can pull a mark far out, and the centre too.", "The U lowers the filled states of the shell that it acts on and raises the empty ones, so these figures depend on its size.", "The shares of the highest filled and the lowest empty state are means over any states that are degenerate with them. Those within 0.3 eV can differ, since a flatter band nearby can outweigh that state.", "The rest of the states lies in shells that aren't named, such as most elements' outer s, or in no orbital, as between the atoms. Most metals' empty p shells aren't projected on, so their neighbours' counts and shares take in part of that weight.", "The remaining notes are on the crystal's structure and ground state.", "The crystal's structure is within 0.1 Å of space group P312.", "r²SCAN+U can choose the wrong magnetic order, or give one to a crystal that really has none.", "With a U, an order of the d orbitals can distort a crystal far more than it really does."], "caution": "The crystal's structure or ground state is in some doubt; see the notes after the results.", "values": {"filled_shells": {"Co 3d": {"electrons_per_atom": 7.2, "centre_eV": -4.07, "lower_mark_eV": -5.9, "upper_mark_eV": -1.7}, "Ru 4d": {"electrons_per_atom": 6.6, "centre_eV": -2.27, "lower_mark_eV": -5.2, "upper_mark_eV": -0.1}, "Cl 3p": {"electrons_per_atom": 5.5, "centre_eV": -3.41, "lower_mark_eV": -5.3, "upper_mark_eV": -1.7}}, "shares_within_0.3_eV_of_the_valence_band_top_percent": {"Ru 4d": 71, "Cl 3p": 26, "Co 3d": 1, "the rest": 2}, "shares_within_0.3_eV_of_the_conduction_band_bottom_percent": {"Ru 4d": 77, "Cl 3p": 20, "the rest": 3}, "shares_of_the_highest_filled_state_percent": {"Ru 4d": 68, "Cl 3p": 30, "Co 3d": 1, "the rest": 1}, "shares_of_the_lowest_empty_state_percent": {"Ru 4d": 78, "Cl 3p": 18, "the rest": 3}}, "structure": {"cell": {"a": 6.244, "b": 10.713, "c": 6.134, "beta": 90.52}, "sites": [["Na", "2a", 0, 0, 0], ["Co", "2b", 0, 0.6714, 0.5], ["Ru", "2b", 0, 0.334, 0.5], ["Cl", "4c", 0.1365, 0.4986, 0.7231], ["Cl", "4c", 0.1713, 0.1863, 0.7215], ["Cl", "4c", 0.1858, 0.8249, 0.7211]], "relaxed_in": "r²SCAN+U (U = 2.3 eV on Co)", "starting_structure": "a calculated one from the Alexandria database"}, "ground_state": {"method": "r²SCAN+U", "program": "our DFT code", "energy_above_hull_meV_per_atom": 14, "magnetic_order": "antiferromagnetic"}, "notes_on_the_results": {"notes": ["The remaining notes are on the crystal's structure and ground state.", "The crystal's relaxation began in space group P312 with 9 atoms in the primitive cell, and didn't keep that symmetry.", "The electrons with a U may settle in several states, and this is the lowest that a search found in this cell.", "The crystal has moments on Ru, which has no U, and in our tests on such compounds the gap in r²SCAN+U was typically a third of HSE06's.", "The ground state leaves out spin–orbit coupling, which is strong on Ru, and can change or remove the moments, and with them the order and any gap."]}, "run_times": {"this_property": ["Our DFT code, r²SCAN+U single point with density of states (18 atoms, 75 k-points, 486-point k-mesh for the density of states, spin-polarised): 2.5 min on 16 vCPUs (Intel Xeon)."]}}